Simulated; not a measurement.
{"formula": "AgInSiS4", "space_group": "I-4", "property": "infrared spectrum", "method": {"name": "r²SCAN, from the harmonic vibrations at Γ and the Born charges", "program": "dft", "known_error": "In our tests of r²SCAN on 200 measured infrared and Raman lines of 41 crystals, half of the frequencies were within 1.6% and nine in ten within 7%, soft ones worst, but no intensity was compared with a measurement."}, "notes": ["By symmetry, the optical modes are 3A, seen in Raman spectra alone; and 5B + 5E, seen in both Raman and infrared spectra.", "Only a few kinds of bond are examined in naming a mode's motion, so it may also stretch others.", "The lines are at their harmonic, transverse frequencies. Stability away from Γ wasn't calculated. Intensities are areas, averaged over directions and for a mole of the formula as it's written. A relative one has the largest as 100, and is null where symmetry forbids the line. Brackets give the direction of the field that is absorbed. Only the main shares of the kinetic energy are given.", "The remaining notes are on the crystal's structure and ground state.", "r²SCAN puts Cu's and Ag's filled d levels too high, so such a compound's gap is typically 0.6 to 1.1 eV too narrow, and can close."], "values": {"infrared_active_lines": 10, "strongest_line_cm-1": 525, "its_intensity_km_per_mol": 993, "total_intensity_km_per_mol": 2465, "highest_polar_longitudinal_frequency_cm-1": 552, "lines": [{"frequency_cm-1": 53, "symmetry": "E (⊥ c)", "relative_intensity": 2, "raman_active": true, "kinetic_energy": "Ag 48%, S 38%"}, {"frequency_cm-1": 62, "symmetry": "B (∥ c)", "relative_intensity": 0, "raman_active": true, "kinetic_energy": "Ag 59%, In 34%"}, {"frequency_cm-1": 115, "symmetry": "E (⊥ c)", "relative_intensity": 7, "raman_active": true, "kinetic_energy": "S 40%, In 36%"}, {"frequency_cm-1": 169, "symmetry": "B (∥ c)", "relative_intensity": 19, "raman_active": true, "kinetic_energy": "S 63%, In 24%"}, {"frequency_cm-1": 189, "symmetry": "A", "relative_intensity": null, "raman_active": true, "kinetic_energy": "S 100%", "motion": "bends SiS₄ groups"}, {"frequency_cm-1": 208, "symmetry": "E (⊥ c)", "relative_intensity": 10, "raman_active": true, "kinetic_energy": "S 69%", "motion": "stretches Ag–S"}, {"frequency_cm-1": 229, "symmetry": "B (∥ c)", "relative_intensity": 0, "raman_active": true, "kinetic_energy": "S 64%, Si 32%", "motion": "bends SiS₄ groups"}, {"frequency_cm-1": 278, "symmetry": "A", "relative_intensity": null, "raman_active": true, "kinetic_energy": "S 100%", "motion": "turns SiS₄ groups"}, {"frequency_cm-1": 327, "symmetry": "E (⊥ c)", "relative_intensity": 39, "raman_active": true, "kinetic_energy": "S 83%", "motion": "bends SiS₄ groups"}, {"frequency_cm-1": 335, "symmetry": "B (∥ c)", "relative_intensity": 5, "raman_active": true, "kinetic_energy": "S 91%", "motion": "bends SiS₄ groups"}, {"frequency_cm-1": 397, "symmetry": "A", "relative_intensity": null, "raman_active": true, "kinetic_energy": "S 100%", "motion": "stretches Si–S symmetrically"}, {"frequency_cm-1": 459, "symmetry": "B (∥ c)", "relative_intensity": 66, "raman_active": true, "kinetic_energy": "Si 58%, S 42%", "motion": "stretches Si–S antisymmetrically"}, {"frequency_cm-1": 525, "symmetry": "E (⊥ c)", "relative_intensity": 100, "raman_active": true, "kinetic_energy": "Si 64%, S 36%", "motion": "stretches Si–S antisymmetrically"}]}, "structure": {"cell": {"a": 5.912, "c": 9.697}, "sites": [["Ag", "2a", 0, 0, 0], ["In", "2b", 0, 0, 0.5], ["Si", "2c", 0, 0.5, 0.25], ["S", "8g", 0.2177, 0.2729, 0.3575]], "relaxed_in": "r²SCAN", "starting_structure": "a calculated one, made by putting other elements into a structure from the Materials Project or the Crystallography Open Database and relaxing it with the learned potential PET-OMat"}, "ground_state": {"method": "r²SCAN", "program": "dft", "energy_above_hull_meV_per_atom": 2, "magnetic_order": "none"}, "notes_on_the_results": {"notes": ["The Born charges, as means over directions and each element's atoms, are 1.04 for Ag, 3.00 for In, 2.90 for Si and −1.74 for S. A line's dipole needn't follow from the mean Born charges, since their principal values run from −2.73 to −0.96 for S."]}, "run_times": {"this_property": ["r²SCAN DFPT Γ-point phonons, permittivity and Born charges with their ground state (7 atoms, 5×5×5 k-mesh, further k-points of its own for the field's response): 62 s on 4 vCPUs (Intel Xeon 6975P-C)."]}}